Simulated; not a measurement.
{"formula": "Ba4RhIr2O10", "space_group": "Cmc2_1", "property": "refractive index and optical absorption", "method": {"name": "r²SCAN by independent particles, moved to HSE06's gap, without excitons, local fields, phonons or spin–orbit coupling", "program": "dft", "known_error": "We have no test on magnets, and in our tests on 54 other crystals with direct gaps over 1.2 eV, it missed the refractive index measured below the gap by 3% on average."}, "notes": ["Spin–orbit coupling, which is left out, may change the gap and this spectrum.", "The onsets share the error of HSE06's gap. In our one test on a magnet of a 4d or 5d metal HSE06's gap was about 2 eV wider than the measured one, and in 44 magnetic insulators of 3d metals it missed by 0.7 eV on average.", "Coordinates of k are in the reciprocal axes of the conventional cell.", "The remaining notes are on the crystal's structure and ground state.", "The ground state's band edges weren't searched for again with spin–orbit coupling, so its gap with that may be too wide. The ground state's two gaps alone don't show whether spin–orbit coupling has inverted the bands.", "The magnetic orders were compared without spin–orbit coupling, which is strong on Ir, and can change which is lowest.", "r²SCAN can choose the wrong magnetic order, or give one to a crystal that really has none."], "caution": "Some of these results are doubtful; see the notes after them.", "values": {"refractive_index_at_long_wavelengths": 2.9, "electronic_permittivity": 8.39, "refractive_index_at_589_nm": 3.86, "refractive_index_at_589_nm_by_polarisation": {"along a": 2.44, "along b": 4.25, "along c": 4.56}, "birefringence_at_long_wavelengths": 0.497, "birefringence_at_589_nm": 2.114, "abbe_number": null, "onset_of_direct_absorption_at_1_per_μm_eV": 1.33, "onset_above_band_gap_eV": 0.07, "onset_of_direct_absorption_at_10_per_μm_eV": 1.4, "direct_absorption_at_589_nm_per_μm": 34, "efficiency_of_an_ideal_solar_cell_0.5_μm_thick_by_direct_absorption_percent": 31.3}, "structure": {"cell": {"a": 5.778, "b": 13.245, "c": 13.234}, "sites": [["Ba", "4a", 0, 0.0051, 0], ["Ba", "4a", 0, 0.2113, 0.2392], ["Ba", "4a", 0, 0.2894, 0.5194], ["Ba", "4a", 0, 0.4917, 0.7603], ["Rh", "4a", 0, 0.3724, 0.03], ["Ir", "4a", 0, 0.13, 0.7329], ["Ir", "4a", 0, 0.2495, 0.8807], ["O", "4a", 0, 0.0173, 0.2208], ["O", "4a", 0, 0.2106, 0.0275], ["O", "4a", 0, 0.2896, 0.7319], ["O", "4a", 0, 0.4795, 0.5421], ["O", "8b", 0.229, 0.1365, 0.848], ["O", "8b", 0.2286, 0.3602, 0.9136], ["O", "8b", 0.2456, 0.1427, 0.6329]], "relaxed_in": "r²SCAN", "starting_structure": "a guess, made by putting other elements into another crystal's structure, and relaxing or resizing it with learned potentials"}, "ground_state": {"method": "r²SCAN", "program": "dft", "energy_above_hull_meV_per_atom": 0, "magnetic_order": "ferromagnetic", "kind_of_order_is_decided_in_this_method": false}, "notes_on_the_results": {"notes": ["Every transition is moved up by 1.04 eV, which makes the least direct gap 1.30 eV, as in HSE06. The band gap in HSE06 is 1.26 eV, and without a phonon or the flip of a spin nothing is absorbed between the two.", "The transition across r²SCAN's least direct gap, at the zone-boundary point k = (0, 1, 0), is forbidden or nearly so: its Kane energy 2|p|²/m is under 0.01 eV. No transition at that point up to 3.0 eV higher has a mean Kane energy of 1 eV. But absorption is strong just above that gap, so the transition across the least direct gap doesn't describe the edge.", "The polarisations' onsets lie close together: their spread, from where one reaches 1 per μm to where all do, is 0.05 eV.", "Up to 8 eV, the mean ε₂, smoothed by 0.1 eV, has peaks of 12 at 2.2 eV, 2.2 at 3.2 eV and 7.3 at 7.3 eV.", "Light of 589 nm lies above the direct gap, so the index there is the real part of a complex one, which we haven't tested and which can change fast with the wavelength. The mean index doesn't rise from 656 nm to 486, where it is 3.55 and 0.98, so it has no Abbe number.", "Sunlight (AM1.5G) offers 37.1 mA/cm² above the band gap of 1.26 eV, of which a film 500 nm thick on a mirror, with no reflection at its front, absorbs 35.2. With only the radiative loss of a perfect absorber with that gap, a film's efficiency would be 31.3%. That is as uncertain as the absorption near the edge.", "The shift exceeds the gap that it corrects, so the strength of the absorption near the edge is uncertain. Where that absorption is strong, the index is uncertain too, even at long wavelengths. In a magnet one shift for all transitions is crude, and those within an ion's own shell, which colour many such crystals, are missing. If p, d or f levels of Ir form a band edge, spin–orbit coupling mixes them, which can brighten a weak or forbidden transition, though not one that parity forbids.", "HSE06 can hold up moments and open a false gap in a compound of a 4d or 5d metal that is really a metal, as many ruthenates and molybdates are.", "The remaining notes are on the crystal's structure and ground state.", "The crystal's relaxation began in space group Cc with 34 atoms in the primitive cell, and ended within 0.03 Å of the higher symmetry of space group Cmc2_1.", "The magnetic order is undecided, since the lowest states are too close to rank with confidence.", "Without a U, the gap in r²SCAN of a compound with moments on an open d shell can be several times too narrow."]}, "run_times": {"this_property": ["HSE06 single point with band energies (34 atoms, 24 k-points, bands at 6 k-points, spin-polarised): 2.3 min on 32 vCPUs (AMD EPYC).", "r²SCAN single point with independent-particle optics (34 atoms, 80 k-points, 40-point k-mesh for the optics, 328 bands, k·p interpolation between the k-points, spin-polarised): 4.0 min on 16 vCPUs (AMD EPYC).", "r²SCAN single point with independent-particle optics (34 atoms, 80 k-points, 1 k-point for the optics, 110 empty bands, spin-polarised): 3.3 min on 16 vCPUs (AMD EPYC).", "Together these used 3.2 vCPU-hours."]}}